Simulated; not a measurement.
{"material": "amorphous Ta₀.₆Sc₀.₄O₂.₁ on monolayer MoS₂", "family": "amorphous insulators on monolayer channels", "design": {"channel": "MoS2", "host": "Ta", "guest": "Sc", "share": 0.4, "nitrogen": 0}, "what": "one periodic stack of amorphous Ta₀.₆Sc₀.₄O₂.₁ and monolayer MoS₂, with two interfaces", "formula": "Mo12Sc14Ta22H8O80S24", "method": "A stack is periodic, with one perfect trigonal prismatic sheet of 12 formula units between the two faces of a film of the insulator. The film was melted and quenched alone by the learned potential PET-MAD, with every mass set to 25 u, and four hydrogens on each face, which extra anions balance (two H₂O in an oxide). Restraints kept it within 21 Å, the anions apart, and each hydrogen on an anion near its face. That potential, with D3's dispersion, laid the sheet on the film and set the stack's height. Then r²SCAN+rVV10 relaxed its atoms for up to about eight steps at Γ, and r²SCAN at one other k-point lined up the sheet and the film's middle by the potentials at their atoms. The insulator's edges are medians over 6 cells of the glass alone, which PET-MAD quenched and r²SCAN relaxed. They are from PBE0 with 1/ε∞ of exact exchange, in one snapshot of PET-MAD's zero-point and 300 K vibrations. The sheet is cut from the 2H crystal, as r²SCAN+rVV10 relaxes that. Its edges are the free sheet's in HSE06, each moved as spin–orbit coupling moves r²SCAN's. The code is our DFT code, but for the crystal, the spin–orbit shifts and the glass's ε∞, which are VASP's.", "check_against_measurements": {"summary": "This method failed its check, against 20 barriers for holes by photoemission on MoS₂ and WS₂ of one or more layers. A change of insulator was 1.31 eV off (root mean square), where 0.5 was allowed and predicting no change gives 1.28. The values were 1.0 eV off, and the worst, one each of TiO₂ and ZnO, 2.5 eV. Three changes of channel on silica were 0.95 eV off, against 0.57. Six conduction edges by internal photoemission were from 0.4 eV too low to 1.4 eV too high. These figures are from before hydrogen was tethered to the anions in the melt. The channel's gap, which the barrier for electrons subtracts, is unchecked, as are the density, the permittivity and the bonds.", "properties": {}}, "caveats": ["The barriers rest on the dipoles of the film's faces, which the potential and the assumed amount of hydrogen set, and the standard errors leave that out. The potential feels no long-range field, and nothing keeps a film unpolarised. So a stack's barriers are for the film's middle, between faces whose own can differ by 2 eV. An insulator that is grown on a sheet may meet it quite differently, and its screening of the sheet's gap isn't included.", "A stack has a gap if r²SCAN gives it over 0.3 eV at its one k-point. The others are averaged in, and the mean is unsound if they are the majority.", "By our own rule, a cell is partly crystallised if its cations' strongest Bragg peak is over half a perfect crystal's. Glassy ones have 0.15 to 0.4 of it, and some lie between.", "The hybrid's gaps of these glasses can miss those of real films by about 2 eV either way. Silica's is 9.9 eV against a measured 8.9 (Afanas'ev and Stesmans, 2000).", "The quick quench leaves defects in some films, such as molecules of water, or silicon with under four anions."], "this_stack": {"electron_barrier_ev": 1.484, "hole_barrier_ev": 2.313, "r2scan_gap_at_one_k_point_ev": 2.139}, "mean_of_all_stacks": {"electron_barrier_ev": 1.823, "hole_barrier_ev": 1.975, "percent_with_a_gap": 100.0}, "partly_crystallised": false, "strongest_bragg_peak_of_the_cations": 0.229, "closest_pair_across_without_hydrogen": {"atoms": "S–O", "angstrom": 3.06}, "hydrogens_on_no_anion": 0, "oxygens_with_two_or_more_hydrogens": 2, "quench_ps": 13.8, "structure_from_learned_potential": {"lattice_angstrom": [[11.0, 0.0, 0.0], [-5.5, 9.526, 0.0], [0.0, 0.0, 25.183]], "sites_fractional": [["Mo", 0.1634, 0.6567, 0.0587], ["S", 0.83, 0.3223, 0.997], ["S", 0.8307, 0.324, 0.1195], ["Mo", 0.3299, 0.9899, 0.0588], ["S", 0.9982, 0.6585, 0.9973], ["S", 0.9967, 0.6567, 0.1206], ["Mo", 0.1636, 0.1565, 0.0585], ["S", 0.8306, 0.8223, 0.9966], ["S", 0.8296, 0.8227, 0.1201], ["Mo", 0.3302, 0.4894, 0.0583], ["S", 0.9976, 0.1564, 0.9965], ["S", 0.9969, 0.1566, 0.1202], ["Mo", 0.4946, 0.8206, 0.0581], ["S", 0.1639, 0.4905, 0.9968], ["S", 0.1637, 0.4897, 0.1201], ["Mo", 0.4965, 0.3228, 0.0585], ["S", 0.1634, 0.9897, 0.9971], ["S", 0.1637, 0.9907, 0.1205], ["Mo", 0.6631, 0.656, 0.0583], ["S", 0.3302, 0.3228, 0.9967], ["S", 0.3303, 0.3235, 0.1201], ["Mo", 0.8313, 0.9893, 0.0581], ["S", 0.4966, 0.6554, 0.9964], ["S", 0.4964, 0.6556, 0.12], ["Mo", 0.6623, 0.1559, 0.0584], ["S", 0.3291, 0.8233, 0.9968], ["S", 0.33, 0.8233, 0.1203], ["Mo", 0.8305, 0.4909, 0.0583], ["S", 0.496, 0.1561, 0.9969], ["S", 0.497, 0.1568, 0.1206], ["Mo", 0.9971, 0.8233, 0.0589], ["S", 0.6629, 0.4895, 0.9966], ["S", 0.6632, 0.49, 0.1201], ["Mo", 0.9978, 0.323, 0.0583], ["S", 0.6628, 0.9886, 0.9971], ["S", 0.6623, 0.9871, 0.1185], ["O", 0.7633, 0.0967, 0.3338], ["O", 0.9994, 0.7179, 0.7088], ["O", 0.1657, 0.63, 0.6847], ["Sc", 0.688, 0.0614, 0.4123], ["Ta", 0.9566, 0.0883, 0.7245], ["Sc", 0.1754, 0.5289, 0.3622], ["Ta", 0.4721, 0.805, 0.3268], ["O", 0.1953, 0.3475, 0.3374], ["O", 0.2726, 0.533, 0.4288], ["Ta", 0.0205, 0.64, 0.6396], ["O", 0.4071, 0.298, 0.397], ["O", 0.0586, 0.6467, 0.3605], ["O", 0.4345, 0.9895, 0.6632], ["Ta", 0.9736, 0.202, 0.33], ["O", 0.9175, 0.6028, 0.5659], ["Ta", 0.2982, 0.0254, 0.6307], ["O", 0.5559, 0.0306, 0.4754], ["O", 0.2705, 0.85, 0.7667], ["O", 0.0628, 0.0983, 0.4757], ["O", 0.5726, 0.589, 0.3993], ["Sc", 0.5724, 0.4271, 0.4444], ["O", 0.6151, 0.7681, 0.2974], ["O", 0.7456, 0.7392, 0.7093], ["Ta", 0.5588, 0.6438, 0.6739], ["O", 0.9325, 0.4473, 0.7672], ["O", 0.4052, 0.4103, 0.4939], ["O", 0.8063, 0.811, 0.3843], ["Sc", 0.6616, 0.7727, 0.4479], ["O", 0.4268, 0.2535, 0.6401], ["O", 0.4159, 0.0963, 0.5641], ["Ta", 0.6365, 0.3664, 0.654], ["O", 0.3374, 0.1484, 0.303], ["O", 0.2788, 0.8364, 0.4855], ["Ta", 0.8275, 0.4754, 0.82], ["O", 0.0964, 0.3666, 0.5047], ["O", 0.5111, 0.4737, 0.3062], ["Ta", 0.8592, 0.486, 0.346], ["O", 0.7302, 0.5595, 0.7908], ["O", 0.4997, 0.7197, 0.8424], ["Ta", 0.3953, 0.6087, 0.7878], ["Sc", 0.6469, 0.0822, 0.6462], ["Ta", 0.354, 0.3181, 0.332], ["O", 0.858, 0.0963, 0.7862], ["O", 0.0244, 0.0707, 0.3505], ["Sc", 0.4221, 0.041, 0.7433], ["Ta", 0.3108, 0.5146, 0.4988], ["O", 0.2552, 0.0644, 0.6972], ["O", 0.6683, 0.6982, 0.6098], ["O", 0.9958, 0.6961, 0.8066], ["O", 0.9865, 0.9478, 0.7585], ["O", 0.7765, 0.8061, 0.8207], ["O", 0.9032, 0.8402, 0.5556], ["Sc", 0.6478, 0.152, 0.2928], ["O", 0.5632, 0.4749, 0.6921], ["Ta", 0.3468, 0.0028, 0.3476], ["Ta", 0.1235, 0.6745, 0.7588], ["O", 0.3266, 0.6323, 0.3099], ["Sc", 0.3393, 0.3016, 0.719], ["O", 0.1297, 0.2417, 0.7224], ["O", 0.6758, 0.0252, 0.8823], ["O", 0.0023, 0.7952, 0.4528], ["O", 0.7491, 0.4443, 0.4048], ["O", 0.9717, 0.1954, 0.2591], ["Ta", 0.9482, 0.1747, 0.4855], ["Ta", 0.9972, 0.017, 0.5861], ["O", 0.7778, 0.9806, 0.4676], ["O", 0.5847, 0.0212, 0.77], ["O", 0.9757, 0.3915, 0.3404], ["O", 0.175, 0.8571, 0.2942], ["Ta", 0.1411, 0.7586, 0.4344], ["O", 0.388, 0.4405, 0.7843], ["O", 0.6826, 0.2535, 0.6041], ["O", 0.5344, 0.112, 0.3693], ["Sc", 0.0114, 0.9596, 0.4145], ["O", 0.2114, 0.5816, 0.7922], ["O", 0.822, 0.1328, 0.6889], ["O", 0.0505, 0.5751, 0.4617], ["Sc", 0.6606, 0.9252, 0.8195], ["O", 0.738, 0.3543, 0.2969], ["O", 0.1949, 0.1096, 0.5843], ["O", 0.6986, 0.2877, 0.8221], ["Sc", 0.7641, 0.2082, 0.7605], ["Sc", 0.9851, 0.4675, 0.5269], ["O", 0.0598, 0.4978, 0.6067], ["O", 0.7422, 0.1383, 0.224], ["O", 0.5147, 0.7292, 0.7334], ["O", 0.1454, 0.8314, 0.6174], ["O", 0.5615, 0.2916, 0.5006], ["O", 0.4442, 0.7096, 0.6286], ["O", 0.2693, 0.633, 0.5485], ["O", 0.618, 0.4519, 0.5833], ["Ta", 0.8695, 0.7519, 0.7624], ["Ta", 0.6808, 0.6657, 0.3375], ["Ta", 0.6135, 0.1637, 0.5304], ["O", 0.3209, 0.8224, 0.3736], ["Sc", 0.4088, 0.2907, 0.5579], ["Sc", 0.4355, 0.8395, 0.5259], ["O", 0.4185, 0.2136, 0.7719], ["O", 0.6997, 0.6225, 0.4916], ["O", 0.9189, 0.1214, 0.5635], ["Ta", 0.7613, 0.6389, 0.56], ["O", 0.4643, 0.9493, 0.2877], ["O", 0.8143, 0.2667, 0.5106], ["O", 0.9507, 0.9917, 0.6561], ["O", 0.2088, 0.9738, 0.3969], ["O", 0.2959, 0.426, 0.58], ["O", 0.8902, 0.5126, 0.8917], ["O", 0.8197, 0.6256, 0.3133], ["O", 0.5709, 0.8509, 0.393], ["O", 0.4881, 0.7017, 0.4959], ["O", 0.909, 0.2102, 0.4162], ["O", 0.6358, 0.236, 0.7042], ["O", 0.5903, 0.9962, 0.5734], ["O", 0.8245, 0.5158, 0.658], ["Ta", 0.2659, 0.5487, 0.6231], ["O", 0.3441, 0.4896, 0.6809], ["H", 0.8472, 0.1625, 0.234], ["H", 0.7054, 0.0678, 0.1963], ["H", 0.1143, 0.8892, 0.2802], ["H", 0.117, 0.7681, 0.3155], ["H", 0.4871, 0.2772, 0.797], ["H", 0.7082, 0.7226, 0.8392], ["H", 0.862, 0.4404, 0.9184], ["H", 0.6686, 0.1087, 0.8842]]}, "structure_after_r2scan": {"lattice_angstrom": [[11.0, 0.0, 0.0], [-5.5, 9.526, 0.0], [0.0, 0.0, 25.183]], "sites_fractional": [["Mo", 0.1828, 0.6318, 0.0605], ["S", 0.8493, 0.2991, 0.9975], ["S", 0.8497, 0.2989, 0.1214], ["Mo", 0.3493, 0.965, 0.0601], ["S", 0.0177, 0.6335, 0.9988], ["S", 0.0157, 0.6316, 0.1225], ["Mo", 0.1824, 0.1318, 0.0602], ["S", 0.8496, 0.7981, 0.998], ["S", 0.8489, 0.7985, 0.1222], ["Mo", 0.3492, 0.4648, 0.0601], ["S", 0.0162, 0.1316, 0.9978], ["S", 0.0155, 0.132, 0.122], ["Mo", 0.515, 0.7974, 0.0597], ["S", 0.183, 0.4658, 0.998], ["S", 0.1821, 0.4641, 0.1221], ["Mo", 0.5158, 0.2982, 0.0602], ["S", 0.1824, 0.965, 0.9983], ["S", 0.183, 0.9656, 0.1224], ["Mo", 0.6823, 0.6319, 0.0601], ["S", 0.3492, 0.2981, 0.9981], ["S", 0.3491, 0.2984, 0.1223], ["Mo", 0.8497, 0.965, 0.0598], ["S", 0.5156, 0.6311, 0.9978], ["S", 0.5155, 0.6315, 0.122], ["Mo", 0.6825, 0.1318, 0.0595], ["S", 0.3485, 0.7981, 0.998], ["S", 0.3497, 0.7986, 0.1222], ["Mo", 0.8495, 0.4658, 0.06], ["S", 0.5155, 0.1317, 0.9979], ["S", 0.5166, 0.1317, 0.1221], ["Mo", 0.0161, 0.7987, 0.0605], ["S", 0.6819, 0.465, 0.9982], ["S", 0.6827, 0.4654, 0.1221], ["Mo", 0.016, 0.2985, 0.0596], ["S", 0.6824, 0.9642, 0.9978], ["S", 0.6817, 0.9636, 0.1208], ["O", 0.7526, 0.1023, 0.3368], ["O", 0.9908, 0.7162, 0.7051], ["O", 0.1583, 0.6351, 0.6818], ["Sc", 0.6794, 0.062, 0.4131], ["Ta", 0.9629, 0.1005, 0.7194], ["Sc", 0.1512, 0.5368, 0.3725], ["Ta", 0.4525, 0.8064, 0.3307], ["O", 0.1784, 0.3536, 0.342], ["O", 0.2818, 0.5335, 0.4288], ["Ta", 0.0172, 0.6501, 0.6341], ["O", 0.3939, 0.3043, 0.3994], ["O", 0.0411, 0.6567, 0.3581], ["O", 0.4388, 0.008, 0.664], ["Ta", 0.9656, 0.2092, 0.3344], ["O", 0.9289, 0.6138, 0.5572], ["Ta", 0.2963, 0.035, 0.6309], ["O", 0.5564, 0.0277, 0.4791], ["O", 0.2657, 0.8527, 0.7638], ["O", 0.0475, 0.0924, 0.4929], ["O", 0.5609, 0.5918, 0.401], ["Sc", 0.5676, 0.432, 0.4441], ["O", 0.5946, 0.7716, 0.2996], ["O", 0.7438, 0.7508, 0.7033], ["Ta", 0.5554, 0.659, 0.669], ["O", 0.9331, 0.4574, 0.7661], ["O", 0.4043, 0.4153, 0.4957], ["O", 0.7921, 0.8095, 0.3845], ["Sc", 0.648, 0.771, 0.4491], ["O", 0.4287, 0.2603, 0.6406], ["O", 0.4172, 0.1033, 0.5644], ["Ta", 0.6341, 0.3804, 0.6505], ["O", 0.3221, 0.1563, 0.3059], ["O", 0.2692, 0.8461, 0.4928], ["Ta", 0.8252, 0.4874, 0.818], ["O", 0.096, 0.3686, 0.5032], ["O", 0.4929, 0.4786, 0.3083], ["Ta", 0.8474, 0.4949, 0.3432], ["O", 0.7273, 0.5668, 0.7854], ["O", 0.4961, 0.7303, 0.8355], ["Ta", 0.3959, 0.6195, 0.7806], ["Sc", 0.6523, 0.0994, 0.6472], ["Ta", 0.3365, 0.3247, 0.3352], ["O", 0.858, 0.1014, 0.7814], ["O", 0.0144, 0.079, 0.3598], ["Sc", 0.4163, 0.0447, 0.7432], ["Ta", 0.3105, 0.5194, 0.4987], ["O", 0.2507, 0.0714, 0.6969], ["O", 0.6537, 0.6984, 0.604], ["O", 0.9915, 0.7037, 0.803], ["O", 0.985, 0.9539, 0.7532], ["O", 0.7732, 0.8138, 0.815], ["O", 0.9, 0.8389, 0.5615], ["Sc", 0.6359, 0.1531, 0.2944], ["O", 0.5561, 0.4888, 0.6868], ["Ta", 0.335, 0.0159, 0.3503], ["Ta", 0.1177, 0.6761, 0.7558], ["O", 0.3022, 0.6359, 0.3176], ["Sc", 0.3437, 0.317, 0.7181], ["O", 0.1353, 0.2554, 0.7217], ["O", 0.6664, 0.0349, 0.8742], ["O", 0.9941, 0.8, 0.4558], ["O", 0.7409, 0.4526, 0.403], ["O", 0.9587, 0.1911, 0.2638], ["Ta", 0.9366, 0.1837, 0.49], ["Ta", 0.998, 0.0279, 0.5775], ["O", 0.7868, 0.979, 0.4625], ["O", 0.5897, 0.0378, 0.7621], ["O", 0.9613, 0.3963, 0.3437], ["O", 0.1639, 0.8689, 0.2989], ["Ta", 0.1467, 0.7834, 0.437], ["O", 0.3978, 0.4554, 0.7817], ["O", 0.6823, 0.2668, 0.6026], ["O", 0.5247, 0.1189, 0.3714], ["Sc", 0.9804, 0.9587, 0.423], ["O", 0.21, 0.5858, 0.7872], ["O", 0.8327, 0.1534, 0.6861], ["O", 0.0746, 0.5865, 0.452], ["Sc", 0.6595, 0.9343, 0.8123], ["O", 0.729, 0.356, 0.295], ["O", 0.1982, 0.1174, 0.5847], ["O", 0.6995, 0.2992, 0.8193], ["Sc", 0.7742, 0.2243, 0.7585], ["Sc", 0.0036, 0.4908, 0.5225], ["O", 0.0461, 0.4966, 0.6064], ["O", 0.7263, 0.1218, 0.2269], ["O", 0.5207, 0.7526, 0.7287], ["O", 0.1526, 0.8375, 0.6153], ["O", 0.5556, 0.2882, 0.4969], ["O", 0.4311, 0.7189, 0.622], ["O", 0.2456, 0.6269, 0.5464], ["O", 0.6049, 0.4498, 0.5777], ["Ta", 0.8658, 0.7594, 0.7568], ["Ta", 0.663, 0.6673, 0.3372], ["Ta", 0.6118, 0.17, 0.5308], ["O", 0.3066, 0.8325, 0.3795], ["Sc", 0.402, 0.2907, 0.5562], ["Sc", 0.4277, 0.842, 0.5345], ["O", 0.4256, 0.2267, 0.7683], ["O", 0.6974, 0.6275, 0.4922], ["O", 0.895, 0.1187, 0.5651], ["Ta", 0.7596, 0.637, 0.5605], ["O", 0.4471, 0.953, 0.292], ["O", 0.8162, 0.2769, 0.5113], ["O", 0.9646, 0.0164, 0.6503], ["O", 0.201, 0.9858, 0.4022], ["O", 0.2868, 0.4287, 0.5826], ["O", 0.8834, 0.5209, 0.8903], ["O", 0.7977, 0.6268, 0.3095], ["O", 0.5546, 0.8516, 0.3963], ["O", 0.481, 0.7082, 0.5008], ["O", 0.9012, 0.2161, 0.4195], ["O", 0.6604, 0.2712, 0.7017], ["O", 0.5895, 0.0052, 0.5765], ["O", 0.8112, 0.5557, 0.6427], ["Ta", 0.2537, 0.5527, 0.6226], ["O", 0.3413, 0.5127, 0.6835], ["H", 0.8311, 0.1506, 0.2376], ["H", 0.6901, 0.0419, 0.2032], ["H", 0.1023, 0.9023, 0.2869], ["H", 0.1049, 0.7751, 0.3197], ["H", 0.4951, 0.2887, 0.7936], ["H", 0.7051, 0.7311, 0.834], ["H", 0.86, 0.4476, 0.9162], ["H", 0.661, 0.1197, 0.8747]]}, "definitions": "The barrier for holes is the channel's valence edge less the insulator's, and that for electrons is the insulator's conduction edge less the channel's. By our own rule, the glass's valence edge passes over one filled level for every 20 anions, which in oxides usually puts it 0.2 to 0.7 eV under the highest, and with nitrogen can put it further. Its conduction edge passes over up to as many empty levels that are spread over fewer than ten atoms.", "run_times": ["r²SCAN and HSE06 on the channel in our DFT code, 2 runs (3 to 12 atoms): 8 to 30 s each on 16 vCPUs (AMD EPYC, Intel Xeon).", "melt, quench and vibrations of the glass with PET-MAD, 6 runs (99 atoms): 2,067 to 2,148 s each on 4 vCPUs (AMD EPYC).", "r²SCAN relaxation of the glass in our DFT code, 6 runs (99 atoms): 135 to 538 s each on 16 vCPUs (AMD EPYC, Intel Xeon).", "levels of the glass in our DFT code, once with HSE06 and twice with dielectric-dependent PBE0, 6 runs (99 atoms): 218 to 419 s each on 16 vCPUs (AMD EPYC).", "melt and quench of the film with PET-MAD, 16 runs (124 atoms): 1,950 to 2,430 s each on 4 vCPUs (AMD EPYC).", "relaxation of the sheet on the film with PET-MAD and D3, 16 runs (160 atoms): 234 to 647 s each on 4 vCPUs (AMD EPYC, Intel Xeon).", "r²SCAN+rVV10 relaxation of the stack in our DFT code, 16 runs (160 atoms): 65 to 120 s each on 16 vCPUs (AMD EPYC, Intel Xeon)."]}